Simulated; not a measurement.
{"film": "amorphous In–Ga–Zn oxide (In:Ga:Zn = 1:1:4)", "defect": "one N in place of an O", "series": "N atoms in place of O in amorphous In–Ga–Zn oxide (In:Ga:Zn = 1:1:4), from site to site", "method": "Plane-wave PAW DFT in our DFT code, at the one k-point (¼, ¼, ¼) and at the film's own fixed lattice. r²SCAN found the structures, with the middle of a smooth cutoff at 330 eV in the searches and then at 540 eV. HSE06, DD-PBE0 and HISS are single points at those structures, at 510 eV. DD-PBE0 has 1/ε∞ = 0.272 of exact exchange, by the film's calculated ε∞, and HISS is a double range-separated hybrid. An even number of electrons was relaxed without spin, and then tested for a lower magnetic state in r²SCAN, but not in the hybrids. \"HSE06, relaxed\" is no single point, but has each structure converged again in HSE06. At each charge DFT relaxed starting structures about the site. Where a first round of those gave a form of the wanted sort, with an even number of electrons, a learned potential proposed more. The lowest form of that sort was taken, which needn't be the lowest in the cell. Where hops were searched, it then settled, step by step, into any lower minimum that it reaches with its charge kept, either over less than 0.2 eV or, if that minimum is no hop away, by a way no higher than its lowest hop. The film wasn't annealed about it. At −1 it's the ion N³⁻ at the chosen O's site, or within 2.5 Å of it. At 0 that N has one hole, and at +1 it's bonded to a neighbouring O, wherever the two then lie. A lone N with two holes, or one that is bonded to several O, wasn't searched. A single hole counts as trapped if two atoms have at least 0.45 of its spin in r²SCAN, by Hirshfeld's moments. r²SCAN tends to spread a hole, and to distort the film too little about it. It may find none where a hybrid would, and the hybrids' single points may bind one too weakly. That, or a missed form, would make the correlation energy U too low. A formation energy has the Fermi level at the same method's conduction edge, counts N from ½N₂ and O from ½O₂ at rest, and has Kumagai and Oba's correction for a charge's images. A level (q/q′) is the Fermi level at which those charges' lowest forms tie. Unless they say otherwise, levels are counted from the same method's conduction edge in the perfect cell, with its atoms at rest, so a positive one is in the band. The valence edge is that cell's highest filled level, and a level under it means that the holes would rather be in the band. Two charges' forms may lie at different places, and what is calculated from both then includes the energy of that move. The edges are from a 2×2×2 mesh through Γ. Electrons that spread over more than a quarter of the atoms are the band's, and give no value. Atoms' charges and spins, lengths and harmonic wavenumbers are r²SCAN's, the last with all but the defect's own atoms held. A free energy adds the ideal gases, those atoms' modes and an O₂'s spin states, less the chosen O's three modes for each O of the film that those atoms include or replace, and no other change in the film's vibrations or edges. To see whether the glass itself had relaxed, each of r²SCAN's forms was undone and relaxed, which can miss a gain. A form one hop away wasn't, and may include one. It's the end of a hop that was recorded, and others may end lower. In, Ga and Zn count as bonded to O, F or N within 2.65, 2.35 and 2.5 Å, and to Cl within 0.35 more. Two anions are bonded within 2.1 Å, or 2.3 with Cl. A metal's count of O leaves out an added O₂. Its bond to O is broken or made if it passes that length by 0.15 Å on both sides. Coordinates are in Å from the middle of the defect's anions, or from the O that has most of a lone hole, as are a form's distances to the chosen site and to other forms. The film's change leaves out any atom that is added or taken out, with its bonds.", "film's_making": "The film is modelled by 6 cubic, periodic and stoichiometric cells of 156 atoms, with no surface and no hydrogen of their own. A learned potential cooled each from a melt, at 10 K/ps from 1,900 to 700 K, at no pressure. 2 more of this film's cells were dropped for beginning to crystallise. r²SCAN relaxed the cells to zero pressure, though a cube keeps a shear stress of about 1 GPa, and aged them: it put a vacancy (neutral, and +2) or a proton at each O, or a hydride beside each metal atom, relaxed, undid that and relaxed again, and kept any form that was over 0.04 eV lower with no O–O or metal–metal bond. A wider search can still find lower ones. A sputtered or ALD film isn't made so, and its structure may differ.", "known_errors": "At 30 sites of ten such defects in three compositions, r²SCAN's search was repeated with up to twice the starts and other random shakes. Of their 55 forms, 51 kept their energy within 0.05 eV. The other four differed by 0.3 to 0.5 eV (20 to 35% of r²SCAN's mean gap), two each way, so a search can miss a lower form. In cells four times as large, relaxed again in r²SCAN at the lower cutoff and with no new search, 55 formation energies moved by 0.13 eV, and 39 levels by 0.12 (root mean squares; both about 9% of that gap). Those of charged added O, of two holes and of two trapped electrons moved by up to 0.5. At the same structures, 16 r²SCAN levels differed in VASP by 0.04 eV, and 47 formation energies by 0.08 (root mean squares; 3 and 6% of that gap). From each method's conduction edge, 27 two-electron levels of added O, and of N, F or Cl in an O's place, lay on average 0.60 eV higher in r²SCAN than in the RPA with G₀W₀'s edge, and 0.42 higher in HSE06 (20 and 14% of G₀W₀'s gap). DD-PBE0's and HISS's differed from the RPA's by 2 and 4% of it (root mean squares).", "lab_check": "No energy or level of this defect in an amorphous film was compared with a measurement, so those and their trends with composition are unchecked. In crystals, the enthalpies of making Zn₃N₂, GaN and InN from their metals' oxides and N₂, with O₂ given off, were compared with measured ones, at 298 K and with r²SCAN's harmonic modes. HSE06's were 8% too low (0.39 eV for each N; a root mean square), which misses our bar of 0.2 eV, DD-PBE0's 8%, r²SCAN's 6% and HISS's 3%. HSE06's changes between metals were off by 22% of the measured changes, within our bar of 50%. In crystalline ZnO, the (0/−1) level's depth under the conduction edge was compared with a measured optical threshold. HSE06's was 45% too shallow (0.95 eV), which misses our bar of 0.3 eV, r²SCAN's 72%, DD-PBE0's 30% and HISS's 27%, though a threshold can overstate a level's depth. There HSE06 puts most of the neutral form's hole on N, as is observed. The level's change between oxides is unchecked. HSE06's gap of amorphous InGaZnO₄ is 21% under measured ones, and DD-PBE0's and HISS's are 8 to 9% over.", "cell": {"atoms": "In12 Ga12 Zn48 O84", "side_Å": 12.51, "film's_density_g/cm³": 5.7}, "site": "cell 6, site 94 (Ga2Zn2), an O that was chosen at random, apart from its cell's others", "that_O_in_the_perfect_film": {"its_metals_(and_how_many_O_each_has)": "Ga at 1.84 Å (4 O), Ga at 1.88 Å (5 O), Zn at 2.02 Å (5 O), Zn at 2.25 Å (5 O)", "Bader_charge_e": -1.31, "electron's_potential_energy_over_the_mean_at_O_eV": -0.1, "atoms_within_3.5_Å_of_it_xyz": "O 0.00 0.00 0.00; Ga -0.34 0.96 -1.53; Ga 1.70 -0.68 0.40; Zn -0.13 1.10 1.69; Zn -1.06 -1.90 0.56; O 1.79 1.33 1.16; O 0.87 -2.48 0.28; O -1.85 -0.65 1.90; O -2.17 1.13 -1.53; O 0.33 -0.09 -2.88; O -1.78 -1.92 -1.29; O -1.41 2.42 1.18; O 2.95 -0.49 -0.99; O 0.70 2.48 -1.90; Zn 1.73 2.77 -0.21; O 2.37 -1.21 2.11; Zn -0.68 -1.79 -2.90; Zn -3.21 -0.58 -1.19"}, "cell's_gap_eV": {"r²SCAN": 1.17, "HSE06": 2.35, "DD-PBE0": 3.26, "HISS": 3.24, "HSE06, relaxed": 2.42}, "calculated_static_permittivity_in_the_correction": 12.2, "charges": [{"charge": "+1", "starting_structures": "33", "it_is": "N bonded to an O", "bonds": ["O–N at 1.520 Å"], "its_anions": [{"atom": "O", "its_metals_(and_how_many_O_each_has)": "Zn at 1.99 Å (4 O), In at 2.24 Å (5 O), Zn at 2.27 Å (4 O)", "Bader_charge_e": -0.88}, {"atom": "N", "its_metals_(and_how_many_O_each_has)": "Ga at 1.88 Å (3 O), Ga at 1.94 Å (3 O), Zn at 1.94 Å (4 O)", "Bader_charge_e": -0.97}], "from_the_chosen_site_Å": 1.68, "film's_change": {"furthest_move": "O by 0.56 Å", "move_over_0.5_Å": "1 O", "bonds_broken": "1 Ga–O"}, "atoms_within_3.5_Å_xyz": "O 0.38 0.56 0.34; N -0.38 -0.56 -0.34; Zn -1.56 -0.26 1.16; Ga 0.75 -2.07 -0.33; Zn 0.79 1.93 -1.04; Ga -1.21 -0.05 -2.02; In 2.35 0.65 1.40; O -2.55 1.26 0.62; O 1.52 -2.08 1.39; O -0.29 1.47 -2.65; O 2.62 1.48 -0.59; O -0.70 -0.56 2.96; O 1.99 -1.75 -1.67; O -0.30 3.44 -0.56", "its_own_atoms'_wavenumbers_cm⁻¹": [830, 716, 568, 422, 343, 234], "formation_energy_eV": {"r²SCAN": 4.93, "HSE06": 5.05, "DD-PBE0": 5.46, "HISS": 5.54, "HSE06, relaxed": 5.07}, "of_which_the_images'_correction_in_r²SCAN_eV": 0.1, "to_add_for_a_free_energy_eV": {"against": "1 bar of N₂ and 0.2 bar of O₂", "100 °C": -0.08}}, {"charge": "0", "starting_structures": "7, of which 1 shared their charge with a band, or had no bond to hold it and 4 spread the hole over many atoms", "its_anions": [{"atom": "N", "its_metals_(and_how_many_O_each_has)": "Ga at 1.86 Å (3 O), Ga at 1.88 Å (3 O), Zn at 1.94 Å (3 O)", "Bader_charge_e": -1.24, "spin": 0.65}], "atoms_with_at_least_0.1_of_the_hole's_spin": [{"atom": "N", "its_metals_(and_how_many_O_each_has)": "Ga at 1.86 Å (3 O), Ga at 1.88 Å (3 O), Zn at 1.94 Å (3 O)", "Bader_charge_e": -1.24, "spin": 0.65, "is_the_defect's_own_atom": true}, {"atom": "O", "its_metals_(and_how_many_O_each_has)": "Zn at 1.92 Å (4 O), Zn at 1.92 Å (3 O), In at 2.04 Å (5 O)", "Bader_charge_e": -1.21, "spin": 0.15, "from_the_first_Å": 2.62, "is_the_defect's_own_atom": false}], "from_the_chosen_site_Å": 0.41, "film's_change": {"furthest_move": "O by 0.85 Å", "move_over_0.5_Å": "1 O", "bonds_broken": "1 Ga–O"}, "atoms_within_3.5_Å_xyz": "N 0.00 0.00 0.00; Ga 1.44 -1.16 0.18; Ga -0.56 0.76 -1.62; Zn -0.41 0.93 1.65; O 1.27 1.83 1.37; Zn -1.44 -2.27 0.53; O 0.50 -2.79 0.18; O -2.17 -0.92 1.76; O 0.04 -0.33 -2.99; O -1.76 2.19 1.10; Zn 1.42 2.64 -0.37; O -2.41 0.88 -1.63; O 2.70 -0.85 -1.15; O 0.43 2.29 -2.09; O 2.18 -1.25 1.91; O -2.04 -2.14 -1.36", "formation_energy_eV": {"r²SCAN": 4.54, "HSE06": 4.66, "DD-PBE0": 4.66, "HISS": 4.66, "HSE06, relaxed": 4.65}}, {"charge": "−1", "starting_structures": "25", "it_is": "a nitride ion", "its_anions": [{"atom": "N", "its_metals_(and_how_many_O_each_has)": "Ga at 1.84 Å (3 O), Ga at 1.85 Å (3 O), Zn at 1.94 Å (3 O), Zn at 2.09 Å (4 O)", "Bader_charge_e": -1.62}], "from_the_chosen_site_Å": 1.08, "film's_change": {"furthest_move": "O by 1.55 Å", "move_over_0.5_Å": "1 O and 1 Zn", "bonds_broken": "1 Ga–O and 1 Zn–O", "bonds_made": "1 Zn–O"}, "atoms_within_3.5_Å_xyz": "N 0.00 0.00 0.00; Ga 0.97 -1.55 0.22; Ga -0.96 0.28 -1.56; Zn -0.63 0.60 1.73; Zn 0.86 1.90 -0.10; O 0.94 1.83 1.96; O -0.13 1.81 -2.28; O 2.29 -1.45 -1.12; O -2.17 1.67 1.18; O -0.38 -0.88 -2.91; O 1.76 -1.69 1.95; O -2.82 0.34 -1.52; O 0.05 -3.22 0.25; O 2.86 1.74 0.00; Zn -1.89 -2.82 0.57; O -2.60 -1.44 1.75", "its_own_atoms'_wavenumbers_cm⁻¹": [768, 668, 378], "formation_energy_eV": {"r²SCAN": 3.95, "HSE06": 3.65, "DD-PBE0": 3.27, "HISS": 3.3, "HSE06, relaxed": 3.62}, "of_which_the_images'_correction_in_r²SCAN_eV": 0.14, "to_add_for_a_free_energy_eV": {"against": "1 bar of N₂ and 0.2 bar of O₂", "100 °C": -0.06}}], "between_the_charges'_forms_in_r²SCAN_Å": {"+1 and 0": 1.3, "+1 and −1": 0.8, "0 and −1": 0.7}, "levels_from_the_conduction_edge_eV": {"(+1/−1)": {"r²SCAN": -0.49, "HSE06": -0.7, "DD-PBE0": -1.09, "HISS": -1.12, "HSE06, relaxed": -0.73}, "(+1/0)": {"r²SCAN": -0.39, "HSE06": -0.39, "DD-PBE0": -0.8, "HISS": -0.88, "HSE06, relaxed": -0.42}, "(0/−1)": {"r²SCAN": -0.59, "HSE06": -1.0, "DD-PBE0": -1.39, "HISS": -1.36, "HSE06, relaxed": -1.04}}, "those_levels_over_the_valence_edge_eV": {"(+1/−1)": {"r²SCAN": 0.67, "HSE06": 1.65, "DD-PBE0": 2.17, "HISS": 2.13, "HSE06, relaxed": 1.69}, "(+1/0)": {"r²SCAN": 0.78, "HSE06": 1.96, "DD-PBE0": 2.47, "HISS": 2.37, "HSE06, relaxed": 2.0}, "(0/−1)": {"r²SCAN": 0.57, "HSE06": 1.35, "DD-PBE0": 1.87, "HISS": 1.88, "HSE06, relaxed": 1.39}}, "correlation_energy_U,_the_second_electron's_level_less_the_first's_eV": {"r²SCAN": -0.2, "HSE06": -0.61, "DD-PBE0": -0.6, "HISS": -0.48, "HSE06, relaxed": -0.62}, "stablest_of_these_charges_at_the_conduction_edge,_before_any_hop": {"r²SCAN": "−1", "HSE06": "−1", "DD-PBE0": "−1", "HISS": "−1", "HSE06, relaxed": "−1"}, "those_methods_agree_on_it": true, "formation_energy_of_this_site's_bare_vacancy,_before_any_settling_elsewhere,_by_charge_eV": {"+2": {"r²SCAN": 3.53, "HSE06": 3.76, "DD-PBE0": 4.57, "HISS": 4.69, "HSE06, relaxed": 3.82}, "0": {"r²SCAN": 3.68, "HSE06": 3.5, "DD-PBE0": 3.57, "HISS": 4.02, "HSE06, relaxed": 3.5}}, "energy_of_filling_it_from_½N₂,_with_electrons_at_the_conduction_edge_eV": {"from charge 0 to −1": {"r²SCAN": 0.27, "HSE06": 0.15, "DD-PBE0": -0.3, "HISS": -0.72, "HSE06, relaxed": 0.11}, "from charge +2 to −1": {"r²SCAN": 0.42, "HSE06": -0.11, "DD-PBE0": -1.31, "HISS": -1.39, "HSE06, relaxed": -0.2}}, "notes": ["At charge −1, the film doesn't go back once the defect is undone, but in r²SCAN stays 0.08 eV over where it began."], "note_on_the_runs": "A run of rough relaxations has up to four, with the time of all and the steps of the longest.", "run_times": ["rough r²SCAN relaxations of a search, in our DFT code, 45 runs (156 atoms): 60 to 2,934 s each on 4 vCPUs (AMD EPYC, Intel Xeon).", "relaxations with a learned potential, and not DFT, 2 runs (156 atoms): 5 s each on one shared H100.", "r²SCAN relaxation and single point, in our DFT code, 4 runs (156 atoms): 191 to 770 s each on 8 vCPUs (AMD EPYC, Intel Xeon).", "single points in HSE06, DD-PBE0, HISS, with the search for lower states, in our DFT code, 3 runs (156 atoms): 48 to 152 s each on one H100.", "HSE06 relaxation and single point, in our DFT code, 3 runs (156 atoms): 23 to 46 s each on one H100.", "r²SCAN force constants by finite differences, in our DFT code, 3 runs (156 atoms): 220 to 708 s each on 8 vCPUs (AMD EPYC, Intel Xeon).", "the molecule N₂ in each method, with its modes, in our DFT code (2 atoms): 216 s on 8 vCPUs (Intel Xeon).", "the molecule O₂ in each method, in our DFT code (2 atoms): 50 s on one H200.", "r²SCAN relaxation and single point, in our DFT code (156 atoms): 14 s on one H200.", "single points in HSE06, DD-PBE0, HISS, with the search for lower states, in our DFT code (156 atoms): 43 s on one H200.", "HSE06 relaxation and single point, in our DFT code (156 atoms): 23 s on one H200.", "single points in r²SCAN, HSE06, DD-PBE0, HISS, with the search for lower states, in our DFT code (156 atoms): 92 s on one H200.", "single points in HSE06, with the search for lower states, in our DFT code (156 atoms): 33 s on one H200."]}